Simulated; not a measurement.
{"material": "amorphous SiO₂/largely crystalline HfO₂ with an oxide layer of 50% Ge and 50% Lu, at 10.9×10¹⁴ cations/cm²", "family": "thinner and thicker dipole layers between amorphous silica and largely crystalline hafnia", "design": {"dopant": "Ge", "codopant": "Lu", "share": 50, "cations": 12}, "added_cations_1e14_per_cm2": {"Ge": 5.44, "Lu": 5.44}, "method": "Learned potentials made this structure. NEP89 quenched the two films, and PET-MAD relaxed them, and then, with every mass set to 25 u, melted the middle of the stack at 5000 K, held it at 3200 K for 4.5 ps, cooled it to 1400 K in 9 ps and then to 100 K, and relaxed it. r²SCAN at 500 eV (PAW, Γ point, dipole correction) then relaxed it for up to 12 steps, towards 0.12 eV/Å. Atoms tagged 0 stayed where the potentials put them, and those tagged 2 moved as one body. The undoped stacks' and crystalline oxides' values were calculated beforehand in the DFT code, with the same PAW files. A threshold shift is the vacuum step of a blank, which is the same stack with a layer of HfO₂, less this stack's. The blank's layer has as many cations as this one. What HSE06 adds to the blank is taken from a blank with eight. No cell was tested for whether bonds still join the silica to the hafnia.", "check_against_measurements": "At this dose the method failed its check. With La, Al and Y, mean shifts from the blank were 0.37 V off, where predicting no shift gives 0.29, though the three came out in the measured order. From the stack with no layer, which wasn't the check's zero, they were 0.20 V off. The measured values were interpolated or scaled from other doses, and the other elements and quantities are unchecked at this one. No measured shift was compared for Ge. No measured shift was compared for Lu.", "limits": "There is no silicon channel, gate metal or fixed charge, and the layer was put at the interface by hand. The potentials have no explicit long-range electrostatics. PET-MAD's energies favour large dipoles more than r²SCAN's do, so it probably exaggerates differences between layers. The slab's free faces can set its gap. The melt's height is fixed by an assumed volume for each oxide, which the added thickness mostly repeats.", "note": "This is one small glass. Its step scatters from glass to glass by 0.6 to 1.2 V, depending on the layer, so only the mean of many is a prediction. A state's shares are as the DFT code divides it among the atoms, and another division would give other shares.", "zero_of_the_shifts": "The blank only adds HfO₂ to HfO₂, which should shift nothing, yet its vacuum step lies 0.41 ± 0.05 V from that of the stack with no layer, for an unknown cause. So the zero of these shifts is unsure by about that much, and those from the blank were mostly more negative than the measured ones. This layer's mean shift is negative from the blank and positive from the stack with no layer, so the calculation doesn't show which way it moves a threshold.", "threshold_shift_of_all_cells_V": {"mean": -0.181, "standard_error": 0.082, "cells": 127, "mean_from_the_stack_with_no_layer": 0.219}, "r2SCAN": {"vacuum_step_hafnia_less_silica_eV": -3.076, "slab_gap_eV": 3.268, "highest_filled_state_shares": {"O": 0.9, "Si": 0.03, "Hf": 0.0, "Ge": 0.01, "Lu": 0.06}, "lowest_empty_state_shares": {"O": 0.42, "Si": 0.0, "Hf": 0.53, "Ge": 0.03, "Lu": 0.01}, "threshold_shift_V": 1.131, "largest_force_left_eV_per_angstrom": 1.425, "dopants": {"Ge": {"effective_coordination_number": 4.01, "oxygen_bond_angstrom": 1.782, "share_of_its_oxygens_on_Si": 0.17, "share_of_its_oxygens_on_Hf": 0.52}, "Lu": {"effective_coordination_number": 5.35, "oxygen_bond_angstrom": 2.22, "share_of_its_oxygens_on_Si": 0.03, "share_of_its_oxygens_on_Hf": 0.76}}, "Si_O_Si_bridges": 45, "oxygens_on_one_Si": 6, "O_O_bonds": 0}, "structure_from_the_learned_potentials": {"cell_angstrom": [10.5, 10.5, 30.0], "elements": "O O O O O Si Si O O O O O O O Si O O Si O O O Si Si Si Si O O Si O O O Si O Si O O O O O O O Si O O O Si O Si O O Si Si O O Si O Si O O Si Si O O O Si O Si O O Si O Si Hf Hf Hf Hf Hf O O O O Hf O O Hf O Hf Hf Hf O O O O Hf O Hf O O O O O O O O O O O O O O O Hf Hf O Hf O Hf O O O Hf O Hf O O O O Hf O Hf O Hf Hf Hf O O O O O O O O O Hf Ge O O Lu Lu Ge O O Ge O O O O Lu O Lu O Ge O O Ge O O O Ge O O O Lu O O Lu O", "tags": "111011110011111000011110100010110000011011011000010000010010110001100001212121212122212122111222111222212211211212212212111122111111212212212211111111111111111111111111111111111", "positions_angstrom": [[3.633, 9.163, 12.572], [2.43, 7.952, 10.498], [2.195, 4.859, 9.88], [6.349, 4.383, 5.586], [6.942, 9.122, 8.864], [3.284, 7.743, 11.884], [1.652, 3.937, 11.1], [4.699, 7.083, 11.449], [3.03, 7.819, 5.938], [0.044, 4.913, 8.316], [10.436, 0.432, 9.571], [7.961, 3.425, 12.003], [8.035, 0.35, 10.513], [6.758, 5.519, 11.42], [4.002, 3.885, 13.257], [4.617, 9.996, 6.107], [5.6, 1.878, 5.592], [1.66, 4.864, 8.373], [2.139, 3.711, 7.34], [2.433, 6.929, 13.014], [0.033, 1.279, 15.403], [6.565, 3.91, 11.382], [2.483, 9.003, 9.255], [7.954, 4.515, 5.85], [6.204, 6.918, 10.887], [3.749, 8.804, 8.287], [10.024, 2.492, 7.272], [2.183, 3.877, 5.72], [6.336, 3.192, 9.914], [4.959, 3.397, 7.666], [3.051, 1.209, 12.177], [9.568, 3.335, 12.268], [3.728, 3.622, 5.29], [8.817, 10.15, 5.986], [9.662, 0.844, 5.255], [1.021, 2.878, 5.124], [1.15, 9.013, 8.285], [2.682, 4.083, 12.327], [6.28, 6.672, 9.27], [2.187, 6.271, 7.778], [0.116, 4.307, 11.444], [2.854, 1.375, 10.578], [5.723, 0.973, 8.065], [9.32, 8.628, 9.794], [2.573, 10.458, 9.912], [6.803, 7.678, 8.137], [1.872, 5.429, 5.311], [10.202, 9.527, 8.769], [5.679, 7.827, 6.968], [7.289, 3.627, 17.631], [5.149, 3.364, 6.038], [10.038, 2.383, 5.644], [9.385, 9.998, 7.488], [8.171, 4.303, 7.466], [5.798, 0.552, 6.483], [4.122, 2.019, 9.846], [9.48, 3.697, 8.214], [8.848, 3.365, 5.104], [9.886, 1.805, 11.77], [4.233, 8.568, 6.773], [7.847, 9.26, 10.204], [9.099, 2.792, 9.525], [7.244, 10.468, 6.103], [8.555, 5.945, 5.334], [9.135, 7.288, 6.053], [1.661, 2.451, 10.435], [5.347, 2.379, 8.881], [8.223, 7.359, 7.412], [0.26, 7.228, 6.231], [1.817, 6.752, 6.266], [8.934, 8.699, 5.252], [9.348, 1.354, 10.319], [1.057, 1.325, 24.46], [5.148, 4.686, 20.765], [3.651, 3.075, 23.375], [0.059, 8.271, 20.806], [8.899, 6.575, 23.352], [3.852, 2.971, 21.178], [2.535, 4.824, 23.079], [4.188, 6.539, 21.112], [7.78, 4.826, 23.067], [3.447, 1.716, 15.923], [5.022, 3.079, 24.848], [7.464, 10.069, 24.885], [6.316, 1.323, 24.471], [1.327, 1.129, 19.502], [3.652, 6.577, 23.372], [7.815, 3.196, 19.519], [8.897, 10.075, 23.351], [2.208, 3.073, 24.896], [1.213, 6.52, 20.852], [6.539, 1.394, 18.872], [1.711, 8.979, 19.992], [6.316, 4.825, 24.468], [10.266, 3.075, 24.827], [1.061, 4.822, 24.462], [3.911, 10.149, 21.292], [6.992, 7.997, 19.71], [9.475, 8.572, 19.051], [5.061, 1.331, 22.89], [5.062, 8.325, 22.888], [7.465, 6.575, 24.883], [2.207, 6.575, 24.888], [9.122, 1.398, 19.115], [7.781, 8.324, 23.064], [10.308, 1.328, 22.87], [6.358, 2.954, 20.883], [9.122, 3.07, 21.22], [10.309, 8.329, 22.872], [9.391, 6.523, 17.365], [4.93, 0.552, 16.612], [6.318, 8.322, 24.467], [0.461, 5.245, 17.119], [7.464, 3.076, 24.885], [1.06, 8.326, 24.459], [6.521, 10.252, 20.79], [3.65, 10.078, 23.371], [5.02, 10.078, 24.843], [5.875, 6.204, 17.167], [2.206, 10.076, 24.892], [2.586, 2.971, 19.433], [9.169, 6.639, 21.027], [5.147, 1.229, 20.731], [7.045, 9.382, 17.516], [10.267, 6.576, 24.826], [5.021, 6.577, 24.848], [1.476, 5.554, 15.421], [8.239, 6.539, 19.116], [3.895, 4.62, 19.216], [7.77, 9.918, 19.253], [3.534, 7.457, 15.78], [0.108, 4.816, 20.742], [8.898, 3.076, 23.352], [10.348, 1.438, 20.789], [2.533, 1.327, 23.077], [10.309, 4.823, 22.874], [7.104, 4.43, 15.092], [2.536, 8.329, 23.078], [5.059, 4.83, 22.889], [9.448, 10.079, 21.178], [10.265, 10.081, 24.825], [7.78, 1.324, 23.073], [1.175, 3.117, 20.963], [5.169, 8.077, 16.691], [2.697, 10.089, 18.976], [9.861, 3.57, 13.791], [3.999, 8.708, 18.73], [5.166, 8.481, 20.726], [7.618, 9.787, 15.378], [2.845, 6.316, 14.628], [10.051, 3.482, 16.89], [1.348, 4.636, 18.947], [2.581, 10.387, 13.212], [9.76, 9.176, 15.528], [5.062, 3.128, 16.739], [2.8, 0.184, 14.891], [2.263, 2.549, 17.366], [0.365, 1.564, 17.427], [5.298, 3.58, 12.342], [8.695, 3.004, 15.323], [7.124, 8.242, 11.272], [10.172, 10.475, 14.285], [9.268, 4.699, 19.265], [8.562, 0.238, 13.746], [6.216, 4.587, 16.526], [3.768, 1.094, 19.165], [3.773, 2.708, 14.322], [0.869, 9.956, 13.121], [6.156, 1.712, 17.162], [1.517, 6.953, 17.737], [1.686, 10.115, 17.499], [4.16, 5.211, 14.218], [2.734, 6.546, 19.348], [6.057, 8.492, 15.11], [6.828, 5.205, 19.806], [0.234, 8.471, 17.254], [7.501, 1.339, 16.127]]}, "structure_after_r2SCAN": {"cell_angstrom": [10.5, 10.5, 30.0], "elements": "O O O O O Si Si O O O O O O O Si O O Si O O O Si Si Si Si O O Si O O O Si O Si O O O O O O O Si O O O Si O Si O O Si Si O O Si O Si O O Si Si O O O Si O Si O O Si O Si Hf Hf Hf Hf Hf O O O O Hf O O Hf O Hf Hf Hf O O O O Hf O Hf O O O O O O O O O O O O O O O Hf Hf O Hf O Hf O O O Hf O Hf O O O O Hf O Hf O Hf Hf Hf O O O O O O O O O Hf Ge O O Lu Lu Ge O O Ge O O O O Lu O Lu O Ge O O Ge O O O Ge O O O Lu O O Lu O", "tags": "111011110011111000011110100010110000011011011000010000010010110001100001212121212122212122111222111222212211211212212212111122111111212212212211111111111111111111111111111111111", "positions_angstrom": [[3.842, 8.929, 12.541], [2.466, 7.894, 10.438], [2.199, 4.768, 9.888], [6.349, 4.383, 5.586], [6.934, 9.108, 8.886], [3.341, 7.599, 11.765], [1.708, 3.84, 11.131], [4.715, 6.854, 11.366], [3.03, 7.819, 5.938], [0.044, 4.913, 8.316], [10.443, 0.422, 9.58], [8.024, 3.369, 11.96], [8.035, 0.349, 10.506], [6.911, 5.488, 11.349], [4.152, 3.73, 13.194], [4.617, 9.996, 6.107], [5.6, 1.878, 5.592], [1.66, 4.864, 8.373], [2.139, 3.711, 7.34], [2.395, 6.755, 12.813], [0.065, 0.973, 14.948], [6.676, 3.888, 11.295], [2.482, 8.986, 9.241], [7.954, 4.515, 5.85], [6.247, 6.848, 10.838], [3.749, 8.804, 8.287], [10.024, 2.492, 7.272], [2.183, 3.877, 5.72], [6.429, 3.164, 9.839], [4.959, 3.397, 7.666], [3.331, 1.082, 12.144], [9.609, 3.276, 12.322], [3.728, 3.622, 5.29], [8.817, 10.15, 5.986], [9.662, 0.844, 5.255], [1.021, 2.878, 5.124], [1.15, 9.013, 8.285], [2.753, 3.898, 12.372], [6.291, 6.627, 9.226], [2.187, 6.271, 7.778], [0.193, 4.227, 11.526], [2.955, 1.319, 10.588], [5.723, 0.973, 8.065], [9.317, 8.623, 9.792], [2.614, 10.409, 9.954], [6.803, 7.678, 8.137], [1.872, 5.429, 5.311], [10.202, 9.527, 8.769], [5.679, 7.827, 6.968], [7.929, 3.473, 17.601], [5.149, 3.364, 6.038], [10.038, 2.383, 5.644], [9.385, 9.998, 7.488], [8.171, 4.303, 7.466], [5.798, 0.552, 6.483], [4.151, 2.047, 9.832], [9.48, 3.697, 8.214], [8.848, 3.365, 5.104], [9.888, 1.728, 11.84], [4.233, 8.568, 6.773], [7.849, 9.25, 10.227], [9.168, 2.79, 9.553], [7.244, 10.468, 6.103], [8.555, 5.945, 5.334], [9.135, 7.288, 6.053], [1.712, 2.333, 10.539], [5.377, 2.38, 8.861], [8.223, 7.359, 7.412], [0.26, 7.228, 6.231], [1.817, 6.752, 6.266], [8.934, 8.699, 5.252], [9.367, 1.337, 10.35], [2.021, 0.613, 24.257], [6.065, 3.943, 20.614], [4.615, 2.363, 23.172], [1.017, 7.592, 20.57], [9.864, 5.863, 23.149], [4.753, 2.23, 21.009], [3.499, 4.112, 22.877], [5.084, 5.811, 20.886], [8.744, 4.114, 22.864], [4.162, 1.288, 15.73], [5.986, 2.367, 24.646], [8.428, 9.357, 24.682], [7.28, 0.611, 24.268], [1.902, 0.75, 19.023], [4.616, 5.865, 23.169], [8.642, 2.576, 19.29], [9.862, 9.363, 23.148], [3.172, 2.361, 24.693], [2.213, 5.877, 20.634], [7.201, 0.984, 18.722], [2.446, 8.851, 20.113], [7.281, 4.113, 24.266], [11.23, 2.363, 24.624], [2.025, 4.11, 24.259], [4.894, 9.429, 21.117], [7.751, 7.344, 19.225], [10.364, 7.859, 18.85], [6.025, 0.619, 22.687], [6.026, 7.613, 22.685], [8.429, 5.863, 24.68], [3.171, 5.863, 24.686], [9.822, 0.701, 18.898], [8.745, 7.612, 22.861], [11.273, 0.616, 22.667], [7.311, 2.276, 20.771], [10.029, 2.392, 20.974], [11.273, 7.617, 22.669], [9.996, 5.878, 17.188], [5.371, -0.358, 16.458], [7.282, 7.61, 24.264], [0.995, 4.569, 17.171], [8.429, 2.364, 24.682], [2.025, 7.614, 24.257], [7.417, 9.57, 20.558], [4.614, 9.366, 23.168], [5.985, 9.366, 24.64], [5.456, 5.488, 17.14], [3.17, 9.364, 24.69], [3.39, 2.22, 19.251], [10.116, 5.956, 20.898], [6.017, 0.553, 20.524], [7.952, 9.459, 17.368], [11.232, 5.864, 24.623], [5.985, 5.865, 24.645], [1.512, 5.552, 15.381], [9.119, 5.928, 19.045], [4.855, 3.749, 19.033], [8.779, 9.311, 19.138], [3.422, 7.372, 15.469], [1.089, 4.156, 20.576], [9.862, 2.364, 23.149], [11.195, 0.749, 20.539], [3.497, 0.615, 22.874], [11.273, 4.111, 22.671], [7.157, 4.001, 15.146], [3.5, 7.617, 22.876], [6.023, 4.118, 22.686], [10.285, 9.386, 20.976], [11.229, 9.369, 24.622], [8.744, 0.612, 22.871], [2.111, 2.412, 20.855], [5.095, 7.448, 16.461], [3.38, 9.402, 18.763], [9.818, 3.559, 13.855], [4.597, 7.955, 18.559], [6.055, 7.779, 20.499], [8.069, 9.056, 15.154], [2.823, 6.103, 14.367], [10.634, 2.805, 16.83], [2.269, 3.898, 18.78], [2.817, 10.223, 13.096], [10.321, 8.837, 15.419], [5.738, 2.222, 16.816], [3.025, -0.051, 14.799], [2.901, 1.948, 17.035], [1.017, 0.834, 16.916], [5.382, 3.559, 12.192], [8.915, 2.714, 15.46], [7.089, 8.205, 11.251], [10.39, 10.036, 13.962], [10.239, 4.082, 19.066], [8.826, -0.867, 13.264], [6.42, 3.971, 16.681], [4.45, 0.345, 19.037], [4.198, 2.537, 14.28], [1.168, 9.71, 12.825], [6.784, 0.574, 17.027], [2.102, 6.241, 17.913], [2.31, 9.323, 17.356], [4.213, 5.078, 14.141], [3.744, 5.649, 19.02], [6.494, 7.672, 15.241], [7.776, 4.595, 19.851], [1.064, 7.61, 16.713], [7.83, 0.79, 15.598]]}, "run_times": ["melt and quench of 2 cells with the learned potential PET-MAD, 64 runs (177 atoms): 4,263 to 6,006 s each on 4 vCPUs (AMD EPYC).", "r²SCAN relaxation, 127 runs (177 atoms): 154 to 1,325 s each on 16 vCPUs (AMD EPYC, Intel Xeon).", "HSE06 single point, 4 runs (177 atoms): 616 to 988 s each on 16 vCPUs (AMD EPYC, Intel Xeon).", "r²SCAN relaxation (177 atoms): 655 s on 16 vCPUs (Intel Xeon)."]}